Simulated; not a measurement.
{"formula": "Co2Mn3Fe(PO4)6", "space_group": "P1", "property": "effective masses", "method": {"name": "r²SCAN+U without spin–orbit coupling or phonons, as the bare bands' conductivity masses, averaged over each edge's carriers at 300 K", "program": "The DFT code and BoltzTraP2 26.3.1"}, "notes": ["A carrier's mass is the harmonic mean over directions.", "The distance to the next band is the least at one k-point, among the states within 0.1 eV of the edge.", "A density-of-states mass is that of one band with both spins which would hold as many carriers.", "The moments are held in their order, which a real crystal may have lost at 300 K. Another order, even of nearly the same energy, can halve or double a heavy mass.", "Values are capped at 50 mₑ. A heavier mass is only rough, and the interpolation's noise can make it far too light.", "These masses can depend strongly on the U, and with the same U two codes differed by a quarter in one of our tests. Real carriers in such a crystal may hop as small polarons, which are left out.", "Coordinates of k are in the reciprocal axes of the conventional cell.", "The remaining notes are on the crystal's structure and ground state.", "In our tests on oxides, the gap in r²SCAN with a U missed measured ones by 0.5 eV on average, and was about as often too wide as too narrow.", "r²SCAN+U can choose the wrong magnetic order, or give one to a crystal that really has none.", "With a U, an order of the d orbitals can distort a crystal far more than it really does."], "caution": "Some of these results are doubtful; see the notes after them.", "structure": {"cell": {"a": 8.294, "b": 8.377, "c": 8.427, "alpha": 119.57, "beta": 90.34, "gamma": 119.02}, "sites": [["Co", "1a", 0, 0, 0], ["Co", "1a", 0.4953, 0.9961, 0.4946], ["Mn", "1a", 0.1337, 0.7081, 0.8516], ["Mn", "1a", 0.6392, 0.7124, 0.3544], ["Mn", "1a", 0.8543, 0.2803, 0.1369], ["Fe", "1a", 0.3541, 0.2846, 0.6388], ["P", "1a", 0.0363, 0.7795, 0.5312], ["P", "1a", 0.2467, 0.4972, 0.0402], ["P", "1a", 0.4595, 0.2144, 0.2488], ["P", "1a", 0.5406, 0.7938, 0.7477], ["P", "1a", 0.7466, 0.4958, 0.9574], ["P", "1a", 0.9461, 0.1962, 0.4468], ["O", "1a", 0.0434, 0.8088, 0.7287], ["O", "1a", 0.0806, 0.318, 0.061], ["O", "1a", 0.1093, 0.1713, 0.4788], ["O", "1a", 0.1931, 0.6306, 0.0086], ["O", "1a", 0.2361, 0.9548, 0.5477], ["O", "1a", 0.2609, 0.053, 0.0924], ["O", "1a", 0.3028, 0.3683, 0.8803], ["O", "1a", 0.3775, 0.8186, 0.8031], ["O", "1a", 0.4092, 0.6722, 0.2404], ["O", "1a", 0.4506, 0.1733, 0.4087], ["O", "1a", 0.5104, 0.5791, 0.6942], ["O", "1a", 0.5108, 0.4475, 0.3291], ["O", "1a", 0.5612, 0.8282, 0.5805], ["O", "1a", 0.5868, 0.313, 0.7609], ["O", "1a", 0.6149, 0.1817, 0.1708], ["O", "1a", 0.6758, 0.6091, 0.1162], ["O", "1a", 0.7427, 0.9794, 0.911], ["O", "1a", 0.7439, 0.0059, 0.4201], ["O", "1a", 0.8206, 0.3809, 0.9986], ["O", "1a", 0.8801, 0.8158, 0.4941], ["O", "1a", 0.9104, 0.6848, 0.948], ["O", "1a", 0.9295, 0.1645, 0.2466], ["O", "1a", 0.969, 0.4044, 0.6036], ["O", "1a", 0.992, 0.5539, 0.3714]], "relaxed_in": "r²SCAN+U (U = 2.3 eV on Co, 1.7 eV on Mn and 2.5 eV on Fe)", "starting_structure": "a calculated one from the Alexandria database"}, "values": {"electron_mass_mₑ": 1.3, "electron_masses_by_direction_mₑ": {"at 3° from [101]": 0.79, "at 3° from [10−1]": 1.0, "at 2° from the normal to the ac plane": "over 50"}, "electron_density_of_states_mass_mₑ": 1.6, "effective_density_of_conduction_states_at_300_K_per_cm3": 5.2e+19, "conduction_bottom_at": "zone-boundary point k = (0, 0.5, 0)", "distance_to_the_next_conduction_band_of_its_spin_eV": 0.38, "distance_to_the_conduction_bottom_of_the_other_spin_eV": 0.37, "hole_mass_mₑ": 3.6, "hole_masses_by_direction_mₑ": {"at 12° from the normal to the ac plane": 1.6, "at 16° from [11−1]": 6.1, "at 16° from [101]": 17}, "hole_density_of_states_mass_mₑ": 2.7, "effective_density_of_valence_states_at_300_K_per_cm3": 1.1e+20, "valence_top_at": "zone-boundary point k = (0.5, −0.5, 0)", "distance_to_the_next_valence_band_of_its_spin_eV": 0.72, "distance_to_the_valence_top_of_the_other_spin_eV": 0.79}, "ground_state": {"method": "r²SCAN+U", "program": "dft", "energy_above_hull_meV_per_atom": 26, "magnetic_order": "ferrimagnetic", "kind_of_order_is_decided_in_this_method": false}, "notes_on_the_results": {"notes": ["Electrons, whose edge lies at the zone-boundary point k = (0, 0.5, 0): 0.79 mₑ at 3° from [101], 1.01 at 3° from [10−1] and 55 at 2° from the normal to the ac plane, with a harmonic mean of 1.32. Their density-of-states mass, that of one band with both spins which would hold as many carriers as all their valleys do, is 1.63 mₑ. At the edge's own wavevector, the next band of its spin lies 0.49 eV higher. Among the states within 0.1 eV of the edge, that vertical distance falls to about 0.38 eV. The other spin's edge lies about 0.37 eV higher.", "The gap of these bands, 0.76 eV, is well under HSE06's, 2.09, but HSE06 can overstate the gaps of such compounds, so either may be the nearer.", "The remaining notes are on the crystal's structure and ground state.", "The crystal's relaxation began in space group R3 with 36 atoms in the primitive cell, and didn't keep that symmetry.", "The magnetic order is undecided, since the lowest states are too close to rank with confidence."], "on_the_method": {"known_error": "We have no test on magnets or on bands as narrow as its holes', whose masses depend strongly on the functional and the U, and whose real carriers often hop as small polarons."}}, "run_times": {"this_property": ["r²SCAN+U single point with band energies, 5 runs (36 atoms, 120 k-points, spin-polarised): from 2.6 min (bands at 63 k-points) to 6.2 min (bands at 264 k-points) on 16 vCPUs (AMD EPYC), summing to 26 min.", "BoltzTraP2, band interpolation and Boltzmann transport (36 atoms, 4 bands, 581 irreducible k-points): 5 s on 4 vCPUs (AMD EPYC).", "Together these used 7.0 vCPU-hours."]}}